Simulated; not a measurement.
{"formula": "NaTl3Np2Te6", "space_group": "C2/m", "property": "Bader charges", "method": {"name": "r²SCAN+rVV10, with Bader's analysis of the density", "program": "our DFT code", "known_error": "In our tests on over 100 crystals, our DFT code's and VASP's mean charges of an element differed by 0.01 e in the median, and by about 0.3 e at most, in perchlorates, where our DFT code's match a calculation with all the electrons."}, "notes": ["A Bader charge is not an oxidation state: in a salt it's usually smaller, and in an alloy it also counts how the atoms share the space.", "Our own script averages the atoms' charges, and gives any maximum of the density on a bond between two like atoms of a non-metal or metalloid to those atoms.", "The values leave out spin–orbit coupling.", "The remaining notes are on the crystal's structure and ground state.", "A partly filled 5f shell has several states in r²SCAN, and a calculation can end in one that is up to 0.1 eV per atom above the lowest, with another gap and another ranking of the magnetic orders.", "The ground state's moments on neptunium are the spins alone, without the orbital moments that spin–orbit coupling brings. The real moments on neptunium, and their order, may be quite different, or they may vanish.", "With moments on an open 5f shell, the gap in r²SCAN+rVV10 was typically one to two thirds of HSE06's in our tests, both without spin–orbit coupling, which may narrow them.", "With spin–orbit coupling a gap in r²SCAN+rVV10 is usually too narrow, so it needn't be nearer the real one than the gap without.", "r²SCAN+rVV10 can choose the wrong magnetic order, or give one to a crystal that really has none."], "structure": {"cell": {"a": 7.755, "b": 13.37, "c": 8.409, "beta": 107.61}, "sites": [["Na", "2a", 0, 0, 0], ["Tl", "2d", 0, 0.5, 0.5], ["Tl", "4h", 0, 0.159, 0.5], ["Np", "4g", 0, 0.3318, 0], ["Te", "4i", 0.2804, 0, 0.7895], ["Te", "8j", 0.249, 0.3235, 0.7774]], "relaxed_in": "r²SCAN+rVV10", "starting_structure": "a calculated one from the Alexandria database"}, "values": {"mean_charges_e": {"Na": 0.85, "Tl": 0.48, "Np": 1.68, "Te": -0.94}, "mean_basin_volumes_Å3": {"Na": 10.2, "Tl": 32.1, "Np": 22.6, "Te": 44.0}}, "ground_state": {"method": "r²SCAN+rVV10", "program": "our DFT code", "energy_above_hull_meV_per_atom": 37, "magnetic_order": "antiferromagnetic"}, "run_times": {"this_property": ["Our DFT code, r²SCAN+rVV10 single point with Bader charges (12 atoms, 100 k-points, spin-polarised): 98 s on 16 vCPUs (Intel Xeon)."]}}